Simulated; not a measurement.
{"formula": "ScZrSnC", "space_group": "P-3m1", "property": "orbital make-up of the electronic states", "method": {"name": "r²SCAN, with Löwdin's projections of the states", "program": "our DFT code", "known_error": "In our tests on 61 crystals, our DFT code and VASP agreed within 0.05 eV on a centre and 1 point on a share nine times in ten, but another choice of orbitals often changes a share by 10 to 60% of itself, and typically moves a centre by 0.1 eV, or by 0.3 for an early metal's d and 0.7 for a metal's p."}, "notes": ["Our DFT code projects the states on free atoms' orbitals, made orthogonal by Löwdin's method, and our own script averages over energy, so counts and shares are approximate.", "A shell's centre is the mean energy of the middle 80% of its filled states, over all its element's atoms, and its marks are the means around their 10% and 90% points. Its count includes its share of the bonds, so a formally empty shell has one too.", "Energies are from the Fermi level, and states are counted down to −17 eV. A shell may have gaps between its marks, so its centre is a mean and needn't be a level. Weight in a distant band can pull a mark far out, and the centre too.", "Densities of states are of both spins, and are converged to about 5%, except beside narrow peaks and in dips. Those at the Fermi level are averaged over about 0.1 eV, so beside a steep edge they take in its tail.", "The rest of the states lies in shells that aren't named, such as most elements' outer s, or in no orbital, as between the atoms. Most metals' empty p shells aren't projected on, so their neighbours' counts and shares take in part of that weight.", "The d shell of Sc is wide enough to take in part of the neighbours' states, so its weight in the filled states and at the Fermi level can be too high.", "These states are calculated without spin–orbit coupling, which would split Sn 5p.", "The remaining notes are on the crystal's structure and ground state.", "r²SCAN puts grey tin, the reference for Sn, about 0.1 eV per atom too far below white tin, the metal (against the real difference in Mehl et al., arXiv:2010.07168). So a metal's formation energy can be about 0.1 eV too high for each Sn atom, as our fit to measured intermetallics also finds, with a wide scatter. That changes its energy above the hull only where elemental Sn is a competing phase."], "structure": {"cell": {"a": 3.382, "c": 14.672}, "sites": [["Sc", "2d", "1/3", "2/3", 0.0818], ["Zr", "2d", "1/3", "2/3", 0.4151], ["Sn", "2d", "1/3", "2/3", 0.7496], ["C", "1a", 0, 0, 0], ["C", "1b", 0, 0, 0.5]], "relaxed_in": "r²SCAN", "starting_structure": "a calculated one from the Open Quantum Materials Database"}, "values": {"filled_shells": {"Sc 3d": {"electrons_per_atom": 1.8, "centre_eV": -2.35, "lower_mark_eV": null, "upper_mark_eV": -0.7}, "Zr 4d": {"electrons_per_atom": 2.9, "centre_eV": null, "lower_mark_eV": null, "upper_mark_eV": -0.8}, "Sn 5s": {"electrons_per_atom": 1.5, "centre_eV": -7.41, "lower_mark_eV": -9.6, "upper_mark_eV": -3.5}, "Sn 5p": {"electrons_per_atom": 2.8, "centre_eV": -2.73, "lower_mark_eV": null, "upper_mark_eV": -1.2}, "C 2p": {"electrons_per_atom": 3.4, "centre_eV": -2.84, "lower_mark_eV": -4.3, "upper_mark_eV": -1.6}}, "states_at_the_fermi_level_per_eV_per_atom": 0.48, "mean_states_per_eV_per_atom_in_ranges_from_the_fermi_level": {"−1.5 to 0 eV": 0.26, "−0.3 to 0 eV": 0.29, "0 to 0.3 eV": 0.5, "0 to 1.5 eV": 0.44}, "shares_at_the_fermi_level_percent": {"Sc 3d": 50, "Zr 4d": 28, "Sn 5p": 14, "C 2p": 2, "Sn 5s": 1, "the rest": 5}, "states_at_the_fermi_level_per_eV_per_atom_of_its_element": {"Sc 3d": 0.96, "Zr 4d": 0.55, "Sn 5s": 0.026, "Sn 5p": 0.27, "C 2p": 0.043}}, "ground_state": {"method": "r²SCAN", "program": "our DFT code", "energy_above_hull_meV_per_atom": 23, "magnetic_order": "none"}, "notes_on_the_results": {"notes": ["Part of Zr 4d lies far down, among the s bands, which pull its lower mark down to −7.6 eV, and can pull its centre too, which comes out at −2.85 eV, so neither is given as a value.", "Part of Sc 3d lies far down, among the s bands, which pull its lower mark down to −7.3 eV, so that isn't given as a value.", "Part of Sn 5p lies far down, among the s bands, which pull its lower mark down to −6.6 eV, so that isn't given as a value.", "Within 1.5 eV of the Fermi level the density of states, per eV and atom and averaged over about 0.1 eV, is highest (0.90) at the lower end of that range. Within 1.5 eV of the Fermi level it is lowest (0.17) at −0.40 eV."]}, "run_times": {"this_property": ["Our DFT code, r²SCAN single point with density of states (8 atoms, 432 k-points, 2,420-point k-mesh for the density of states): 15 s on 16 vCPUs (Intel Xeon)."]}}